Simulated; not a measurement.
{"material": "amorphous SiO₂/largely crystalline HfO₂ with an oxide layer of 75% Ba and 25% Sr", "family": "dipole layers between amorphous silica and largely crystalline hafnia", "design": {"dopant": "Sr", "codopant": "Ba", "share": 75}, "added_cations_1e14_per_cm2": {"Ba": 5.44, "Sr": 1.81}, "method": "Learned potentials made this structure. NEP89 quenched the two films, and PET-MAD relaxed them, and then, with every mass set to 25 u, melted the middle of the stack at 5000 K, held it at 3200 K for 4.5 ps, cooled it to 1400 K in 9 ps and then to 100 K, and relaxed it. r²SCAN at 500 eV (PAW, Γ point, dipole correction) then relaxed it for up to 12 steps, towards 0.12 eV/Å. Atoms tagged 0 stayed where the potentials put them, and those tagged 2 moved as one body. The undoped stacks' and crystalline oxides' values were calculated beforehand in the DFT code, with the same PAW files. A threshold shift is the vacuum step of a blank, which is the same stack with a layer of HfO₂, less this stack's.", "check_against_measurements": "This method missed its check: for six elements, differences between mean shifts were 0.32 V off, where 0.25 was allowed and predicting no change gives 0.44. That supports a large change's direction, and not its size. The other quantities are unchecked. No measured shift was compared for Ba. Measured with Sr alone, in other stacks: the most negative of five caps of unknown dose (Kirsch et al., Applied Physics Letters, 2008), whose shifts were 0.25 to 0.6 V in size (Sivasubramani et al., VLSI Symposium 2007).", "limits": "There is no silicon channel, gate metal or fixed charge, and the layer was put at the interface by hand. The potentials have no explicit long-range electrostatics. PET-MAD's energies favour large dipoles more than r²SCAN's do, so it probably exaggerates differences between layers. The slab's free faces can set its gap. The melt's height is fixed by an assumed volume for each oxide, which the added thickness mostly repeats.", "note": "This is one small glass. Its step scatters from glass to glass by 0.6 to 1.2 V, depending on the layer, so only the mean of many is a prediction. A state's shares are as the DFT code divides it among the atoms, and another division would give other shares.", "zero_of_the_shifts": "The blank only adds HfO₂ to HfO₂, which should shift nothing, yet its vacuum step lies 0.26 ± 0.05 V from that of the stack with no layer, for an unknown cause. So the zero of these shifts is unsure by about that much, and those from the blank were mostly more negative than the measured ones.", "threshold_shift_of_all_cells_V": {"mean": -1.369, "standard_error": 0.078, "cells": 128, "mean_from_the_stack_with_no_layer": -1.104}, "r2SCAN": {"vacuum_step_hafnia_less_silica_eV": -0.825, "slab_gap_eV": 3.971, "highest_filled_state_shares": {"Si": 0.04, "O": 0.94, "Hf": 0.01, "Sr": 0.01, "Ba": 0.0}, "lowest_empty_state_shares": {"Si": 0.04, "O": 0.55, "Hf": 0.05, "Sr": 0.03, "Ba": 0.34}, "threshold_shift_V": -1.267, "largest_force_left_eV_per_angstrom": 0.12, "dopants": {"Ba": {"effective_coordination_number": 5.21, "oxygen_bond_angstrom": 2.681, "share_of_its_oxygens_on_Si": 0.16, "share_of_its_oxygens_on_Hf": 0.84}, "Sr": {"effective_coordination_number": 4.87, "oxygen_bond_angstrom": 2.482, "share_of_its_oxygens_on_Si": 0.44, "share_of_its_oxygens_on_Hf": 0.56}}, "Si_O_Si_bridges": 45, "oxygens_on_one_Si": 6, "O_O_bonds": 0}, "structure_from_the_learned_potentials": {"cell_angstrom": [10.5, 10.5, 30.0], "elements": "Si O Si Si Si O O O O Si O O Si O O O O O Si O O Si O O Si Si O Si O Si O O O O Si O O Si O Si O O O Si Si O Si Si Si O Si O O O Si O O O O O O O O Si O O O O O Si O O O Hf Hf Hf Hf Hf Hf O Hf O Hf O O O O O Hf Hf O O O O Hf O O O Hf O O O O O Hf O O O O Hf Hf Hf Hf O O O O O O O O Hf O Hf O O O Hf O O O O Hf O O O O Hf O Hf O O Hf O Sr Ba O O O O O O Ba Ba Ba O Ba O Ba Sr", "tags": "1111011000111011111000110010011000100100011110010011110001100100001101111212212111112121222112222111121212112122121122111121122111221122222212221111111111111111", "positions_angstrom": [[10.309, 8.993, 11.668], [9.123, 10.056, 12.136], [6.294, 8.132, 11.971], [2.263, 7.121, 9.716], [8.864, 7.868, 6.581], [10.01, 1.998, 12.087], [2.49, 8.034, 11.007], [5.533, 2.681, 6.918], [7.373, 4.471, 6.278], [2.384, 2.802, 9.134], [3.235, 9.801, 12.97], [9.16, 3.876, 10.551], [4.871, 3.567, 11.282], [10.433, 10.126, 8.809], [4.024, 10.033, 10.555], [8.69, 1.145, 10.01], [9.669, 8.102, 10.434], [2.96, 1.541, 9.878], [8.247, 7.598, 9.706], [9.747, 3.645, 5.63], [7.304, 3.575, 8.723], [9.928, 2.061, 6.01], [7.409, 7.625, 13.063], [1.121, 9.978, 11.41], [4.35, 5.27, 9.038], [6.373, 3.944, 7.429], [1.726, 5.776, 10.505], [0.784, 9.171, 7.797], [3.167, 4.187, 8.919], [2.14, 5.014, 11.921], [0.735, 4.191, 12.287], [6.188, 0.344, 5.9], [8.029, 0.079, 7.745], [1.421, 7.861, 8.483], [0.003, 3.27, 11.173], [2.064, 2.247, 7.671], [4.922, 0.519, 8.252], [6.388, 2.232, 13.302], [10.311, 8.581, 6.66], [8.949, 4.845, 6.411], [3.718, 6.763, 9.118], [2.422, 5.819, 13.241], [10.461, 8.108, 13.023], [8.49, 4.576, 9.271], [4.424, 0.897, 9.769], [1.906, 10.106, 7.114], [2.13, 1.106, 6.537], [8.767, 1.042, 11.606], [5.07, 1.144, 6.752], [5.334, 5.141, 7.77], [4.727, 10.238, 13.546], [5.034, 7.21, 12.017], [5.231, 2.114, 10.535], [8.036, 6.002, 9.878], [7.746, 10.481, 6.139], [3.649, 1.097, 5.954], [9.071, 6.394, 5.906], [5.235, 4.802, 10.317], [5.807, 3.596, 12.609], [9.815, 1.931, 7.639], [0.899, 1.515, 5.539], [4.965, 1.368, 13.46], [9.45, 4.824, 7.968], [9.256, 0.728, 8.578], [8.181, 7.773, 8.066], [7.981, 8.925, 5.7], [3.295, 3.818, 11.698], [7.419, 1.518, 12.289], [8.751, 1.072, 5.422], [2.727, 9.545, 11.445], [7.054, 8.352, 10.51], [0.992, 3.022, 9.945], [6.684, 9.192, 18.835], [7.094, 9.144, 24.149], [3.367, 5.79, 16.957], [8.844, 6.56, 23.05], [5.341, 1.308, 23.047], [3.707, 5.011, 20.5], [5.342, 6.558, 23.051], [3.894, 6.03, 18.852], [7.156, 5.308, 20.437], [5.285, 0.862, 20.813], [9.119, 2.365, 18.94], [0.448, 3.408, 19.282], [1.84, 10.439, 24.518], [8.865, 6.356, 20.936], [0.097, 5.151, 22.57], [3.467, 0.926, 18.726], [0.093, 9.147, 24.15], [1.842, 6.558, 23.054], [0.089, 10.401, 22.565], [1.636, 9.31, 19.77], [1.774, 1.132, 20.996], [3.59, 10.396, 22.563], [0.093, 3.895, 24.151], [7.093, 2.421, 22.759], [1.84, 2.745, 24.575], [5.371, 6.402, 20.919], [5.395, 7.566, 18.858], [4.589, 5.087, 15.606], [6.97, 6.223, 18.65], [8.844, 7.996, 24.577], [8.772, 9.679, 15.469], [5.342, 10.437, 24.52], [7.294, 10.41, 20.359], [0.093, 7.677, 22.759], [0.134, 0.951, 18.646], [5.31, 2.602, 17.29], [8.84, 10.437, 24.524], [3.316, 10.315, 20.45], [8.844, 1.309, 23.049], [3.593, 9.144, 24.148], [0.148, 10.405, 20.42], [1.842, 7.998, 24.578], [4.69, 7.606, 17.026], [8.908, 2.678, 17.017], [7.094, 10.394, 22.564], [3.592, 7.671, 22.762], [7.158, 1.43, 18.995], [8.977, 9.297, 20.196], [2.17, 7.007, 16.008], [5.104, 2.282, 19.207], [0.092, 2.429, 22.756], [1.874, 2.393, 18.236], [1.872, 5.842, 20.875], [7.093, 7.671, 22.76], [8.839, 5.187, 24.521], [8.847, 8.149, 14.242], [8.904, 1.252, 20.881], [4.216, 8.725, 19.875], [5.342, 2.745, 24.574], [3.588, 5.144, 22.568], [0.015, 5.235, 20.166], [5.64, 3.885, 20.281], [7.09, 5.145, 22.566], [3.591, 2.422, 22.76], [5.34, 5.186, 24.524], [3.591, 3.893, 24.151], [8.844, 2.746, 24.577], [1.84, 1.31, 23.046], [1.845, 1.482, 16.41], [5.343, 7.996, 24.574], [7.092, 3.893, 24.149], [1.842, 5.188, 24.53], [4.171, 7.121, 14.176], [10.022, 1.367, 15.186], [3.28, 3.319, 19.508], [8.573, 4.052, 19.832], [0.103, 6.142, 18.526], [2.269, 4.064, 16.994], [4.685, 9.82, 15.084], [5.906, 9.622, 12.627], [6.639, 0.336, 16.586], [2.667, 9.39, 17.06], [7.075, 4.551, 16.392], [7.038, 2.437, 14.728], [0.578, 5.391, 15.062], [8.953, 6.668, 15.457], [9.033, 7.876, 18.035], [3.809, 2.776, 15.414]]}, "structure_after_r2SCAN": {"cell_angstrom": [10.5, 10.5, 30.0], "elements": "Si O Si Si Si O O O O Si O O Si O O O O O Si O O Si O O Si Si O Si O Si O O O O Si O O Si O Si O O O Si Si O Si Si Si O Si O O O Si O O O O O O O O Si O O O O O Si O O O Hf Hf Hf Hf Hf Hf O Hf O Hf O O O O O Hf Hf O O O O Hf O O O Hf O O O O O Hf O O O O Hf Hf Hf Hf O O O O O O O O Hf O Hf O O O Hf O O O O Hf O O O O Hf O Hf O O Hf O Sr Ba O O O O O O Ba Ba Ba O Ba O Ba Sr", "tags": "1111011000111011111000110010011000100100011110010011110001100100001101111212212111112121222112222111121212112122121122111121122111221122222212221111111111111111", "positions_angstrom": [[10.388, 8.979, 11.598], [9.196, 10.022, 12.059], [6.42, 8.147, 11.96], [2.268, 7.113, 9.726], [8.864, 7.868, 6.581], [10.078, 1.964, 12.064], [2.549, 8.023, 11.011], [5.533, 2.681, 6.918], [7.373, 4.471, 6.278], [2.384, 2.802, 9.134], [3.288, 9.77, 12.968], [9.182, 3.87, 10.558], [4.89, 3.574, 11.256], [10.433, 10.126, 8.809], [4.061, 10.04, 10.546], [8.702, 1.163, 10.0], [9.76, 8.053, 10.382], [2.96, 1.535, 9.873], [8.312, 7.583, 9.696], [9.747, 3.645, 5.63], [7.304, 3.575, 8.723], [9.928, 2.061, 6.01], [7.505, 7.7, 13.116], [1.189, 9.987, 11.337], [4.35, 5.27, 9.038], [6.373, 3.944, 7.429], [1.743, 5.781, 10.543], [0.784, 9.171, 7.797], [3.167, 4.187, 8.919], [2.162, 4.997, 11.959], [0.773, 4.158, 12.298], [6.188, 0.344, 5.9], [8.029, 0.079, 7.745], [1.421, 7.861, 8.483], [0.032, 3.266, 11.177], [2.064, 2.247, 7.671], [4.922, 0.519, 8.252], [6.415, 2.215, 13.216], [10.311, 8.581, 6.66], [8.949, 4.845, 6.411], [3.718, 6.763, 9.118], [2.482, 5.752, 13.297], [10.612, 8.097, 12.931], [8.499, 4.564, 9.28], [4.431, 0.905, 9.764], [1.906, 10.106, 7.114], [2.13, 1.106, 6.537], [8.832, 1.019, 11.591], [5.07, 1.144, 6.752], [5.334, 5.141, 7.77], [4.802, 10.246, 13.474], [5.191, 7.187, 11.921], [5.242, 2.132, 10.489], [8.057, 5.995, 9.88], [7.746, 10.481, 6.139], [3.649, 1.097, 5.954], [9.071, 6.394, 5.906], [5.246, 4.815, 10.303], [5.873, 3.602, 12.544], [9.815, 1.931, 7.639], [0.899, 1.515, 5.539], [4.973, 1.37, 13.281], [9.45, 4.824, 7.968], [9.256, 0.728, 8.578], [8.181, 7.773, 8.066], [7.981, 8.925, 5.7], [3.318, 3.805, 11.676], [7.484, 1.49, 12.268], [8.751, 1.072, 5.422], [2.779, 9.538, 11.434], [7.18, 8.391, 10.512], [0.991, 3.028, 9.924], [7.244, 9.142, 18.741], [7.718, 9.089, 24.015], [3.869, 5.793, 16.889], [9.468, 6.505, 22.916], [5.966, 1.253, 22.914], [4.328, 4.937, 20.389], [5.966, 6.502, 22.918], [4.626, 5.856, 18.704], [7.762, 5.268, 20.301], [5.909, 0.784, 20.695], [9.678, 2.326, 18.749], [1.014, 3.309, 19.225], [2.465, 10.384, 24.385], [9.497, 6.289, 20.784], [0.721, 5.096, 22.437], [4.106, 0.842, 18.605], [0.718, 9.092, 24.016], [2.466, 6.503, 22.921], [0.714, 10.346, 22.432], [2.207, 9.274, 19.632], [2.383, 1.085, 20.838], [4.215, 10.341, 22.43], [0.718, 3.84, 24.018], [7.718, 2.366, 22.626], [2.465, 2.69, 24.442], [5.991, 6.363, 20.794], [5.954, 7.52, 18.758], [4.995, 5.118, 15.472], [7.551, 6.203, 18.524], [9.468, 7.941, 24.443], [9.156, 9.569, 15.43], [5.966, 10.382, 24.387], [7.902, 10.374, 20.232], [0.718, 7.622, 22.626], [0.687, 0.887, 18.483], [5.848, 2.627, 17.252], [9.465, 10.382, 24.391], [3.922, 10.25, 20.331], [9.468, 1.254, 22.916], [4.218, 9.089, 24.014], [0.734, 10.376, 20.294], [2.467, 7.943, 24.444], [5.156, 7.64, 16.962], [9.548, 2.719, 16.809], [7.719, 10.339, 22.43], [4.216, 7.616, 22.629], [7.762, 1.357, 18.817], [9.572, 9.254, 20.094], [2.557, 6.955, 16.029], [5.707, 2.238, 19.136], [0.717, 2.374, 22.623], [2.468, 2.317, 18.224], [2.485, 5.784, 20.692], [7.718, 7.616, 22.627], [9.464, 5.132, 24.388], [9.074, 8.032, 14.215], [9.504, 1.224, 20.73], [4.74, 8.61, 19.8], [5.967, 2.69, 24.44], [4.213, 5.089, 22.434], [0.622, 5.169, 20.013], [6.262, 3.829, 20.198], [7.715, 5.09, 22.432], [4.216, 2.367, 22.627], [5.965, 5.131, 24.39], [4.216, 3.838, 24.018], [9.469, 2.69, 24.444], [2.464, 1.255, 22.912], [2.393, 1.456, 16.364], [5.967, 7.941, 24.441], [7.717, 3.838, 24.016], [2.467, 5.133, 24.397], [4.304, 7.069, 14.044], [10.658, 1.178, 15.173], [3.878, 3.209, 19.502], [9.131, 4.01, 19.612], [0.649, 5.983, 18.306], [2.842, 4.02, 17.048], [4.878, 9.87, 15.016], [5.956, 9.631, 12.536], [6.968, 0.21, 16.459], [3.089, 9.33, 17.024], [7.475, 4.521, 16.29], [6.941, 2.396, 14.691], [0.857, 5.176, 15.501], [9.23, 6.551, 15.422], [9.568, 7.827, 17.974], [4.306, 2.773, 15.398]]}, "run_times": ["melt and quench of 2 cells with the learned potential PET-MAD, 64 runs (160 atoms): 3,698 to 8,943 s each on 4 vCPUs (AMD EPYC, Intel Xeon).", "r²SCAN relaxation, 128 runs (160 atoms): 133 to 767 s each on 16 vCPUs (AMD EPYC, Intel Xeon).", "HSE06 single point, 4 runs (160 atoms): 456 to 1,087 s each on 16 vCPUs (AMD EPYC, Intel Xeon)."]}